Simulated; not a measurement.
{"formula": "KErO2", "space_group": "R-3m", "property": "point defect", "of": {"defect": "Tb on Er's site"}, "method": {"name": "HSE06 supercell at one k-point, with the atoms held where r²SCAN left them after a search in PBEsol, and corrected for its size, with the 4f electrons of Tb held in the core, as many as Tb³⁺ has", "program": "VASP 6.6.1, with our DFT code for the band gap and the permittivities, and pydefect 0.10.1 for the correction", "known_error": "This sort of defect wasn't checked systematically, but donors' levels deeper than 0.1 eV were 0.3 eV from measured ones on average, and anion vacancies' 0.5 eV; any level at which the 4f shell of Tb gains or loses an electron is missing, and so is any charge that needs one."}, "notes": ["Charges from +2 to −2 were calculated, in a supercell of 64 atoms whose images lie 10.0 Å apart. There, at one mean-value k-point, away from Γ, VASP relaxed 15 defect structures with PBEsol, and then, with r²SCAN, the best at each charge that the defect held. A relaxation stops, often at its first step in the second functional, once it is predicted to gain under 4 meV more in the first or 8 meV in the second, and that gain is counted. One that runs out of steps may have up to 50 meV left. The size correction (after Kumagai and Oba) uses a static permittivity of 8.4 to 15.4 by axis.", "An electron that might trap itself beside it wasn't sought.", "The remaining notes are on the crystal's structure and ground state.", "Er is calculated as trivalent, with its 4f electrons held in the core, so their moment and levels are left out. Its PAW file is pslibrary's, regenerated with an added f projector that was set by agreement with VASP.", "The gap in r²SCAN is usually too narrow, but the 4f levels that are left out, above all Pr's and Tb's, can really lie inside a wide gap, and make the real one narrower still."], "caution": "Some of these results are doubtful; see the notes after them.", "structure": {"cell": {"a": 3.409, "c": 18.545}, "sites": [["K", "3a", 0, 0, 0], ["Er", "3b", 0, 0, 0.5], ["O", "6c", 0, 0, 0.2282]], "relaxed_in": "r²SCAN", "starting_structure": "a calculated one from the Materials Project"}, "values": {"stable_charges": null, "transition_levels": null}, "ground_state": {"method": "r²SCAN", "program": "our DFT code", "energy_above_hull_meV_per_atom": 0, "magnetic_order_without_4f_moments": "none"}, "notes_on_the_results": {"notes": ["VASP then ran HSE06 on two of the defect's structures and on the perfect cell, with the atoms held. Those are the states that were stable in r²SCAN or might become so, and the hybrid hasn't tested any other charge. The valence-band top is the perfect cell's highest level, moved by r²SCAN's step from its k-point to the true top, and the gap of 5.6 eV is HSE06's by our DFT code. The 4f electrons of Er are held in the core, so any band edge, level or trapping that they would bring is left out.", "Its levels in HSE06 aren't settled, since the study in r²SCAN, with self-interaction taken out, traps a hole on it, and the hybrid binds it less than that study does, and by under 0.6 eV if at all, on a structure from that study.", "Counting from the valence-band top, the study from r²SCAN's energies, in the same gap, has (+1/0) at 0.50 eV. That study's energy at a charge of +1 isn't plain r²SCAN's, whose self-interaction tends to spread a carrier. The trapped hole's energy is taken from its orbital, as calculated in the same structure without that carrier. Not all of that study's levels are settled.", "These further numbers aren't settled. By HSE06's own states, at +1 and 0, (+1/0) lies 0.07 eV above the valence-band top.", "The remaining notes are on the crystal's structure and ground state.", "Learned potentials relaxed some other structures of this formula and put them higher, and DFT didn't calculate them, so one may still be lower."]}, "run_times": {"this_property": ["Our DFT code, r²SCAN single point (4 atoms, 196 k-points): 5 s on 4 vCPUs (AMD EPYC).", "Our DFT code, HSE06 single point with band energies (4 atoms, 100 k-points, bands at 1 k-point): 14 s on 16 vCPUs (AMD EPYC).", "Our DFT code, r²SCAN single point with band energies (4 atoms, 432 k-points, bands at 4 k-points): 6 s on 4 vCPUs (AMD EPYC).", "Our DFT code, r²SCAN DFPT Γ-point phonons, permittivity and Born charges with their ground state (4 atoms, 196 k-points, 256-point k-mesh for the field's response in a reduced basis, 480-point k-mesh for the sum of the electric susceptibility): 1.8 min on 4 vCPUs (AMD EPYC).", "pydefect, finite-size charge corrections, 18 runs: 2 to 4 s each on 4 vCPUs (AMD EPYC), summing to 47 s.", "Its runs, timed or not, include those on the perfect crystal, and the semilocal search for the defect's structures."]}}